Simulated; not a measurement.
{"formula": "WRh2Pd4", "space_group": "C2/m", "property": "orbital make-up of the electronic states", "method": {"name": "r²SCAN, with Löwdin's projections of the states", "program": "our DFT code", "known_error": "In our tests on 61 crystals, our DFT code and VASP agreed within 0.05 eV on a centre and 1 point on a share nine times in ten, but another choice of orbitals often changes a share by 10 to 60% of itself, and typically moves a centre by 0.1 eV, or by 0.3 for an early metal's d and 0.7 for a metal's p."}, "notes": ["Our DFT code projects the states on free atoms' orbitals, made orthogonal by Löwdin's method, and our own script averages over energy, so counts and shares are approximate.", "A shell's centre is the mean energy of the middle 80% of its filled states, over all its element's atoms, and its marks are the means around their 10% and 90% points. Its count includes its share of the bonds, so a formally empty shell has one too.", "Energies are from the Fermi level, and states are counted down to −12 eV, or −17 for W 5d. A shell may have gaps between its marks, so its centre is a mean and needn't be a level. Weight in a distant band can pull a mark far out, and the centre too.", "Densities of states are of both spins, and are converged to about 5%, except beside narrow peaks and in dips. Those at the Fermi level are averaged over about 0.1 eV, so beside a steep edge they take in its tail.", "The rest of the states lies in shells that aren't named, such as most elements' outer s, or in no orbital, as between the atoms. Most metals' empty p shells aren't projected on, so their neighbours' counts and shares take in part of that weight.", "These states are calculated without spin–orbit coupling, which would split W 5d."], "values": {"filled_shells": {"W 5d": {"electrons_per_atom": 4.6, "centre_eV": -3.44, "lower_mark_eV": -5.6, "upper_mark_eV": -0.8}, "Rh 4d": {"electrons_per_atom": 8.2, "centre_eV": -2.85, "lower_mark_eV": -5.3, "upper_mark_eV": -0.7}, "Pd 4d": {"electrons_per_atom": 9.2, "centre_eV": -3.19, "lower_mark_eV": -5.3, "upper_mark_eV": -1.0}}, "states_at_the_fermi_level_per_eV_per_atom": 0.69, "mean_states_per_eV_per_atom_in_ranges_from_the_fermi_level": {"−1.5 to 0 eV": 1.18, "−0.3 to 0 eV": 0.82, "0 to 0.3 eV": 0.85, "0 to 1.5 eV": 0.68}, "shares_at_the_fermi_level_percent": {"Pd 4d": 38, "Rh 4d": 33, "W 5d": 15, "the rest": 13}, "states_at_the_fermi_level_per_eV_per_atom_of_its_element": {"W 5d": 0.74, "Rh 4d": 0.81, "Pd 4d": 0.46}}, "structure": {"cell": {"a": 8.615, "b": 3.848, "c": 6.221, "beta": 98.67}, "sites": [["W", "2a", 0, 0, 0], ["Rh", "4i", 0.2911, 0, 0.8692], ["Pd", "4i", 0.1448, 0, 0.4206], ["Pd", "4i", 0.4305, 0, 0.283]], "relaxed_in": "r²SCAN", "starting_structure": "a calculated one from the Alexandria database"}, "ground_state": {"method": "r²SCAN", "program": "our DFT code", "energy_above_hull_meV_per_atom": 62, "magnetic_order": "none"}, "notes_on_the_results": {"notes": ["Within 1.5 eV of the Fermi level the density of states, per eV and atom and averaged over about 0.1 eV, is highest (1.55) at −1.45 eV. Within 1.5 eV of the Fermi level it is lowest (0.44) at +1.05 eV."]}, "run_times": {"this_property": ["Our DFT code, r²SCAN single point with density of states (7 atoms, 600 k-points, 3,971-point k-mesh for the density of states): 45 s on 16 vCPUs (AMD EPYC)."]}}